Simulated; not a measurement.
{"defect": "a dangling bond on Si, backed by one Ge, one O and one Si", "passivant": "SH", "place": "0.6 Å into the Si₀.₇₅Ge₀.₂₅ from interface 1, the upper (001) face of Si₀.₇₅Ge₀.₂₅ under SiO₂", "stack": "HfO₂/SiO₂ on Si₀.₇₅Ge₀.₂₅(001)", "series": ["one dangling bond's passivants (at H102, a dangling bond on Si, backed by one Ge, one O and one Si) in a stack of HfO₂/SiO₂ on Si₀.₇₅Ge₀.₂₅(001), by the passivant", "SH on the dangling bonds in a stack of HfO₂/SiO₂ on Si₀.₇₅Ge₀.₂₅(001)", "SH, at the dangling bond that H102 leaves in a stack of HfO₂/SiO₂ on Si(001), and in stacks of the same bonding, by the channel's share of Ge"], "model": "The clean cell has 289 atoms and is 10.9 × 10.9 Å in the plane. It repeats 16 Å of Si₀.₇₅Ge₀.₂₅, 6 Å of amorphous SiO₂, 10 Å of amorphous HfO₂ and 6 Å of amorphous SiO₂, with no vacuum. The cell is a periodic stack of 16 Å of Si₀.₇₅Ge₀.₂₅(001), at Si's r²SCAN lattice in the plane, and 10 Å of amorphous HfO₂, of about 9.5 g/cm³, with 6 Å of amorphous SiO₂ between them on each side. The alloy is ordered, and its outermost plane on each face is all Si. The channel's two faces have 24 Si–O and 4 Si–H bonds, and 2 Si–Si between their own atoms. The film has just enough oxygen to close every shell. The learned potentials NEP89 and PET-MAD melted the film and cooled it over about 160 ps, with restraints that kept the faces' chosen bonds, the layers and a small dipole, and kept it from crystallising. It was chosen from several such quenches for a clean gap and a weak field in the channel, in r²SCAN, as HfO₂/SiO₂ on Si(001), whose elements were then changed. r²SCAN made and undid 12 defects in it, to let it settle, and relaxed its atoms and its period. A real interface has many local structures, and this is only one model.", "method": "Plane-wave PAW DFT in our DFT code, with waves that fade out about a cutoff of 510 eV and end at 561, the one k-point (¼, ¼, ¼) and 0.01 eV of Gaussian smearing. The meta-GGA r²SCAN and the screened hybrid HSE06 each relaxed all the atoms, at a fixed lattice. The learned potential PET-MAD, which knows no charge, relaxed 12 starts of the bare defect and 50 with the passivant, and proposed their forms. Rough neutral single points, and then the relaxed states' orbitals, suggested which charges could be stable with the Fermi level between about -1.6 and 2.5 eV on HSE06's scale below. No charge past ±4 was tried, nor past ±2 in a cell that differs from the clean one only by an O atom or an added H. r²SCAN relaxed the likeliest forms, and any that were built by rule, with the charge +1, 0 or −1 when bare and 0 with the passivant. In each charge that the passivated one held, it also relaxed any new form among the lowest two that another learned potential found from those forms and 32 or more distortions. For the passivated defect that search had two rounds, whose starts and forms are counted together, repeats included. The second had more and other distortions, and handed up to twice as many forms to r²SCAN. HSE06 relaxed the lowest of them, and further starts. Each charge's lowest state was then solved again with a free spin and a search for lower electronic states. A charge counts only if it stays at the defect, and its periodic images are removed by this study's own solution of Komsa and Pasquarello's model for layered dielectrics. The single points are only of the charges that HSE06 holds. So small a cell can't show a shallow level. A layer's band edges are calculated apart, in the same functional on a k-mesh, and lined up by the potential at its inner atoms. They are the bulk material's, and lack a thin layer's confinement, though a monolayer's are those of the lone sheet. A crystal's have r²SCAN's shift from spin–orbit coupling, which nothing else has, and a glass's lie in the tails of its bands. No energy has vibrations or temperature.", "known_errors": "Against 10 measured activation energies of H₂'s reaction with dangling bonds and of the H's loss, with zero-point terms, HSE06 was 0.35 eV off on average (16% of their size). That missed our marks, but beat predicting no change between like cases. The others' mean misses were: HISS 0.36 eV (17%), r²SCAN 0.39 eV (18%). At the Si and Ge of a channel, its barriers counted from H₂ in the gas were on average 0.33 eV too low (21%), and its energies to free an H atom 0.48 eV too high (18%). Some of the measured barriers count from H₂ dissolved in the oxide, which could move that first error by 0.1 eV (6%) either way. Those are all in Si, SiGe, SiC or SiO₂, and no other material's, passivant's or step's energy was checked. r²SCAN's anharmonic X–H stretches were on average 2.6% from 12 measured ones, some of them on free surfaces. That failed our check, as it did no better between like cases than predicting no change. Against 10 measured levels of dangling bonds at Si and SiC under SiO₂, HSE06 was 0.58 eV off on average (28% of the gap). That failed our check, as it did no better between like cases than predicting no change. On Si its +1/0 levels were on average 0.31 eV too low (28%), and its 0/−1 levels 0.13 eV too high (12%). On SiC those of a C adatom over a second-layer C, which may not be the measured centre, were 2.01 eV too high (62%). Against 46 measured levels of main-group defects in bulk crystals, placed in the middle of such stacks' channels, HSE06 gave a value for 43, and was 0.13 eV off on average (7% of the gap). That missed our marks, but beat predicting no change between like cases. Against 24 measured levels of transition metals placed likewise, HSE06 was 0.18 eV off on average (13% of the gap). That passed our check. Against 9 measured levels in insulators, which are less surely assigned, HSE06 gave a value for 7, and was 0.54 eV off on average (8% of the insulator's calculated gap), mostly too low. That missed our marks, but beat predicting no change between like cases. Against 36 measured valence offsets at insulators, HSE06 was 0.73 eV off on average (36% of their size), mostly too low. That missed our marks, but beat predicting no change between like cases. HSE06's isotropic hyperfine couplings were a median of 22% from 9 measured ones. That missed our marks, but beat predicting no change between like cases. This stack's HSE06 barrier for holes from amorphous HfO₂ into amorphous SiO₂, as a mean over its interfaces, is 0.54 eV (53%) under the median of 2 laboratories' measurements. A 4×4 k-mesh moved r²SCAN's formation energies of seven defects by up to 0.03 eV (about 1%) in a stack on Si that is 12 Å wide, and a Si vacancy's by 0.18 eV (about 5%) in one of 11 Å. The search for forms had one round unless the method says two, and it can miss a lower one, above all in a glass. After one round, a harder search put some charge over 0.1 eV lower in r²SCAN in 18 of 70 random defects, by 0.55 eV on average (19% of those formation energies) and up to 1.3. After two, a third round did so in 8 of 50 others, by 0.47 eV on average (23% of those formation energies) and up to 1.0. A state with fewer than two unpaired electrons had our DFT code's light search for lower electronic states, and its standard one lowered none of 180 such states. In 139 defects, VASP's r²SCAN levels on the same structures differed by 0.02 eV on average (0.8% of the first layer's HSE06 gap). In 73 cases drawn at random, a wider search from another seed found a passivated form over 0.1 eV lower in r²SCAN for 21, by up to 3.44 eV (74% of its binding energy). In 69 cases, VASP's r²SCAN binding energy on the same structures differed by 0.03 eV on average (0.5%).", "notes": ["The stack was built round an H atom at this site, so a larger passivant may have less room than one that was there as the insulator grew.", "In each charge the search preferred forms in which the passivant stays as a cap on that atom. One with other bonds can be lower.", "Bare: At a level outside the gap of Si₀.₇₅Ge₀.₂₅, one of the two charges would in time give its carrier to those bands. It stays at the defect here, since this thin cell's gap is wider or its own atoms hold it.", "With the passivant: No other charge was run, as no form had an orbital at the defect that could take one in that range. This cell can't show a shallow level."], "conventions": "Edges, levels and orbitals count from each functional's own valence edge of Si₀.₇₅Ge₀.₂₅, where that layer comes nearest to the bare defect. A built-in field makes that edge vary with depth, which moves any energy that changes the charge. A binding energy is what it takes to remove the passivant, and a reaction energy is negative where passivation gives energy off. A solid element has its r²SCAN structure, a dense k-mesh, and no spin unless it's Cr, Mn, Fe, Co or Ni. An energy at an edge or at mid-gap has the Fermi level there in Si₀.₇₅Ge₀.₂₅, and each defect in its lowest held charge. Atoms keep their numbers in the clean stack, added ones follow those, and z runs across the layers. Each near atom is at its periodic image nearest the defect, so a bond may cross the cell's edge. An IAO charge is an atom's charge in our DFT code's intrinsic atomic orbitals.", "band_edges_eV": {"HSE06": {"Si₀.₇₅Ge₀.₂₅": {"valence": 0.0, "conduction": 0.91}, "amorphous SiO₂": {"valence": -4.22, "conduction": 3.25}, "amorphous HfO₂": {"valence": -3.46, "conduction": 2.1}}, "HISS": {"Si₀.₇₅Ge₀.₂₅": {"valence": 0.0, "conduction": 1.17}, "amorphous SiO₂": {"valence": -4.73, "conduction": 3.81}, "amorphous HfO₂": {"valence": -3.91, "conduction": 2.45}}, "TASK": {"Si₀.₇₅Ge₀.₂₅": {"valence": 0.0, "conduction": 0.84}, "amorphous SiO₂": {"valence": -3.99, "conduction": 4.51}, "amorphous HfO₂": {"valence": -3.19, "conduction": 2.13}}, "r²SCAN": {"Si₀.₇₅Ge₀.₂₅": {"valence": 0.0, "conduction": 0.57}, "amorphous SiO₂": {"valence": -3.6, "conduction": 2.76}, "amorphous HfO₂": {"valence": -2.92, "conduction": 1.52}}, "G₀W₀ from HSE06, in the bulk crystal, on HSE06's scale, with no like correction to the defect's levels": {"known_error": "G₀W₀'s edges aren't shown to be better than the hybrids'. It has no vertex terms or vibrations, its gap of Si is 1.41 eV, or 26% over the 1.12 measured at room temperature, and a start from r²SCAN made seven crystals' gaps 6 to 15% narrower.", "Si₀.₇₅Ge₀.₂₅": {"valence": -0.55, "conduction": 0.63}}}, "binding_energy_eV": {"against a free SH radical": {"with both in charge 0": {"HSE06": 2.73, "HISS": 2.8, "r²SCAN": 2.88}, "at the valence edge": {"HSE06": 2.46, "HISS": 2.45, "r²SCAN": 2.88}, "at mid-gap": {"HSE06": 2.73, "HISS": 2.8, "r²SCAN": 2.88}, "at the conduction edge": {"HSE06": 2.73, "HISS": 2.8, "r²SCAN": 2.88}}}, "reaction_energy_at_mid-gap_eV": {"exchanging atoms with orthorhombic S₈ and H₂ molecules": {"HSE06": -1.38, "HISS": -1.56, "r²SCAN": -1.44}, "from H₂S, giving off 1/2 H₂": {"HSE06": -0.95, "HISS": -1.06, "r²SCAN": -1.16}}, "effect on the gap of Si₀.₇₅Ge₀.₂₅": {"bare, it has a deep level in the gap; with the passivant, it is neutral across the gap": ["HSE06", "HISS"], "bare, it is neutral across the gap; with the passivant, it is neutral across the gap": ["r²SCAN"]}, "lowest_held_charges_as_the_Fermi_level_rises_through_that_gap": {"bare": {"HSE06": ["+1", "0"], "HISS": ["+1", "0"], "TASK": ["+1", "0"], "r²SCAN": ["0"]}, "passivated": {"HSE06": ["0"], "HISS": ["0"], "r²SCAN": ["0"]}}, "charge_transition_levels_eV": {"bare": {"+1/0": {"HSE06": 0.27, "HISS": 0.34, "TASK": 0.04, "r²SCAN": 0.0}, "0/−1": {"HSE06": 1.13, "HISS": 1.44, "TASK": 1.08, "r²SCAN": 0.88}}, "passivated": "No deep level was found."}, "agreement_of_the_functionals": {"spread_of_the_binding_energy_at_mid-gap": "0.15 eV, or 5% of HSE06's binding energy", "all_give_the_reaction_with_the_elements_one_sign": true, "all_give_one_effect_on_the_gap": false}, "bare_at_mid-gap_in_HSE06": [{"charge": "0", "net_spin_moment_mu_B": 1, "atoms": [{"atom": "Si91", "bonds_angstrom": {"O97": 1.659, "Si88": 2.324, "Ge81": 2.35}, "bond_angles_degrees": [107.1, 107.1, 111.8], "iao_charge": 0.54, "iao_charge_in_the_clean_stack": 0.69}], "largest_move_of_a_host_atom_angstrom": {"within 5 Å": 0.07, "beyond": 0.04}, "hirshfeld_spins": {"Si91": 0.55}, "hyperfine_couplings_MHz": [{"atom": "Si91", "isotope": "Si-29", "isotropic": -497.6, "principal_values": [-629.7, -433.1, -430.0]}, {"atom": "Si88", "isotope": "Si-29", "isotropic": -38.7, "principal_values": [-53.3, -32.5, -30.4]}, {"atom": "O97", "isotope": "O-17", "isotropic": -26.3, "principal_values": [-39.0, -20.3, -19.7]}, {"atom": "Ge81", "isotope": "Ge-73", "isotropic": -16.2, "principal_values": [-21.7, -13.9, -13.0]}], "localised_orbitals": [{"eV": -0.12, "spin": "up", "filling": 1.0, "share_on_the_near_atoms": 0.64, "largest_shares": {"Si91": 0.31, "Si88": 0.07, "Ge81": 0.06}}], "included_correction_for_periodic_images_eV": 0.0}], "passivated_in_HSE06": [{"charge": "0", "net_spin_moment_mu_B": 0, "atoms": [{"atom": "S290", "bonds_angstrom": {"H291": 1.341, "Si91": 2.136}, "bond_angles_degrees": [97.0], "iao_charge": -0.26}, {"atom": "H291", "bonds_angstrom": {"S290": 1.341}, "iao_charge": 0.12}, {"atom": "Si91", "bonds_angstrom": {"O97": 1.66, "S290": 2.136, "Si88": 2.311, "Ge81": 2.322}, "bond_angles_degrees": [97.9, 103.0, 107.8, 109.7, 117.4, 121.4], "iao_charge": 0.74, "iao_charge_in_the_clean_stack": 0.69}], "new_bonds_angstrom": {"Si91–S290": 2.14, "S290–H291": 1.34}, "largest_move_of_a_host_atom_angstrom": {"within 5 Å": 0.24, "beyond": 0.1}, "included_correction_for_periodic_images_eV": 0.0, "near_atoms_angstrom": {"S290": [0.13, 0.65, 0.44], "H291": [1.15, -0.21, 0.32], "Si91": [-1.27, -0.44, -0.75], "Ge81": [0.25, -1.6, -2.06], "O97": [-2.35, -1.5, -0.07], "O101": [1.7, -2.31, 0.74], "O272": [-0.27, -1.67, 2.45], "O129": [-2.17, 0.33, 2.35], "Si88": [-2.49, 1.24, -1.78], "Si90": [1.31, -3.12, -0.62], "Si119": [1.25, -2.23, 2.3], "Si76": [1.67, -0.06, -3.14], "Si84": [2.91, 1.34, -1.63], "O103": [1.25, 3.28, 1.05], "Si92": [1.95, 3.22, -0.46], "O205": [-0.98, 2.69, 2.53], "O106": [3.78, -0.2, 1.03], "O236": [2.49, -1.38, 2.94], "Si275": [-0.04, 3.83, 1.88], "Si94": [-3.49, -2.62, -0.52], "Si95": [4.52, 0.17, -0.39]}}], "hydrogen's_vibrations_in_r²SCAN": {"charge": "0", "stretches_with_only_that_bond's_atoms_moving_per_cm": [{"bond": "S290–H291", "length_angstrom": 1.343, "with_H": {"harmonic": 2650, "anharmonic_fundamental": 2544}, "with_D": {"harmonic": 1903, "anharmonic_fundamental": 1848}}]}, "run_times": ["r²SCAN relaxation in our DFT code, 13 runs (288 to 290 atoms): 182 to 893 s each on 16 vCPUs (AMD EPYC, Intel Xeon, Intel Xeon 6975P-C).", "search of the defect's forms with the learned potential PET-MAD, 3 runs (288 to 290 atoms): 265 to 539 s each on 16 vCPUs (AMD EPYC).", "r²SCAN single point with a search for lower states in our DFT code, 5 runs (288 to 290 atoms): 191 to 494 s each on 32 vCPUs (AMD EPYC, Intel Xeon).", "r²SCAN rough single points on the proposed forms in our DFT code, 6 runs (288 to 290 atoms): 79 to 352 s each on 16 vCPUs (AMD EPYC, AMD EPYC 9R45, Intel Xeon, Intel Xeon 6975P-C).", "r²SCAN relaxation in our DFT code, 2 runs (288 atoms): 171 to 245 s each on 32 vCPUs (AMD EPYC).", "HSE06 relaxation in our DFT code (289 atoms): 642 s on 32 vCPUs (AMD EPYC).", "HSE06 single point with a search for lower states in our DFT code, 4 runs (288 to 289 atoms): 72 to 87 s each on one H200.", "HSE06 relaxation in our DFT code, 3 runs (288 atoms): 29 to 52 s each on one H200.", "HISS single point with a search for lower states in our DFT code, 3 runs (288 atoms): 103 to 119 s each on one H200.", "HISS single point with a search for lower states in our DFT code, 2 runs (289 to 290 atoms): 100 to 105 s each on one H100.", "TASK single point with a search for lower states in our DFT code, 4 runs (288 to 289 atoms): 222 to 426 s each on 32 vCPUs (AMD EPYC).", "relaxations with a learned potential, and not DFT, 2 runs (290 atoms): 8 to 14 s each on one shared H100.", "r²SCAN relaxation in our DFT code (290 atoms): 18 s on one H100.", "HSE06 relaxation in our DFT code (290 atoms): 28 s on one H100.", "HSE06 single point with a search for lower states in our DFT code (290 atoms): 81 s on one H100.", "r²SCAN displacements of hydrogen in our DFT code (290 atoms): 659 s on 16 vCPUs (Intel Xeon)."]}